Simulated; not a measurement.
{"formula": "SrY2In3", "space_group": "P4/mmm", "property": "Bader charges", "method": {"name": "r²SCAN, with Bader's analysis of the density", "program": "our DFT code", "known_error": "In our tests on over 100 crystals, our DFT code's and VASP's mean charges of an element differed by 0.01 e in the median, and by about 0.3 e at most, in perchlorates, where our DFT code's match a calculation with all the electrons."}, "notes": ["Sites are numbered by element in the order of the structure's list, and are given only where an element's atoms differ by 0.05 e or more.", "A Bader charge is not an oxidation state: in a salt it's usually smaller, and in an alloy it also counts how the atoms share the space.", "Our own script averages the atoms' charges, and gives any maximum of the density on a bond between two like atoms of a non-metal or metalloid to those atoms.", "Electrons between the atoms, as in an electride, count as an atom's unless the density has a maximum there."], "values": {"mean_charges_e": {"Sr": 1.27, "Y": 1.44, "In": -1.39}, "charges_of_unlike_sites_e": {"In1": -1.34, "In2": -1.41}, "mean_basin_volumes_Å3": {"Sr": 21.4, "Y": 18.7, "In": 37.6}}, "structure": {"cell": {"a": 3.861, "c": 11.509}, "sites": [["Sr", "1a", 0, 0, 0], ["Y", "2g", 0, 0, 0.3419], ["In", "1d", 0.5, 0.5, 0.5], ["In", "2h", 0.5, 0.5, 0.1909]], "relaxed_in": "r²SCAN", "starting_structure": "a calculated one from the Alexandria database"}, "ground_state": {"method": "r²SCAN", "program": "our DFT code", "energy_above_hull_meV_per_atom": 20, "magnetic_order": "none"}, "run_times": {"this_property": ["Our DFT code, r²SCAN single point with Bader charges (6 atoms, 486 k-points): 11 s on 4 vCPUs (AMD EPYC)."]}}